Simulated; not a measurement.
{"formula": "Zn2WO4", "space_group": "C2/c", "property": "point defect", "of": {"defect": "Co on Zn's site"}, "method": {"name": "HSE06 supercell at one k-point, with the atoms held where r²SCAN left them after a search in PBEsol, and corrected for its size", "program": "VASP 6.6.1, with our DFT code for the band gap and the permittivities, and pydefect 0.10.1 for the correction", "known_error": "Twelve levels of V to Ni in five semiconductors, none an oxide or halide, lay 0.2 eV too near the valence band on average and up to 0.75."}, "notes": ["Charges from +3 to −3 were calculated, in a supercell of 70 atoms whose images lie 10.2 Å apart. There, at one mean-value k-point, away from Γ, VASP relaxed 40 defect structures with PBEsol, and then, with r²SCAN, the best at each charge that the defect held. A relaxation stops, often at its first step in the second functional, once it is predicted to gain under 4 meV more in the first or 8 meV in the second, and that gain is counted. One that runs out of steps may have up to 50 meV left. The size correction (after Kumagai and Oba) uses a static permittivity of 13 to 31 by axis.", "Where Co has a partly filled d or f shell, its levels are less sure, since its structures and spins come from semilocal functionals, and a hybrid too can misplace such a shell.", "Only the nearest neighbours are listed, so longer bonds may be left out.", "The remaining notes are on the crystal's structure and ground state.", "The gap in r²SCAN is typically 20 to 30% too narrow, by our tests."], "caution": "Some of these results are doubtful; see the notes after them.", "values": {"host_band_gap_eV": 1.87, "stable_charges": [1, 0, -1], "transition_levels": [{"charges": "+1/0", "above_valence_band_eV": null, "below_conduction_band_eV": null}, {"charges": "0/-1", "above_valence_band_eV": 1.56, "below_conduction_band_eV": 0.31}]}, "structure": {"cell": {"a": 7.924, "b": 10.906, "c": 4.787, "beta": 115.23}, "sites": [["Zn", "8f", 0.1433, 0.1192, 0.4662], ["W", "4e", 0, 0.6029, 0.25], ["O", "8f", 0.1522, 0.4502, 0.1577], ["O", "8f", 0.1512, 0.2948, 0.676]], "relaxed_in": "r²SCAN", "starting_structure": "a calculated one from the Open Quantum Materials Database"}, "ground_state": {"method": "r²SCAN", "program": "our DFT code", "energy_above_hull_meV_per_atom": 92, "magnetic_order": "none"}, "notes_on_the_results": {"notes": ["VASP then ran HSE06 on four of the defect's structures and on the perfect cell, with the atoms held. Those are the states that were stable in r²SCAN or might become so, with any other spin that lay lowest in PBEsol but that neither of the two could hold, and the hybrid hasn't tested any other charge. The valence-band top is the perfect cell's highest level, moved by r²SCAN's step from its k-point to the true top, and the gap of 1.9 eV is HSE06's by our DFT code. These values leave out spin–orbit coupling, which narrows the ground state's gap by 0.05 eV.", "A carrier that is widely spread in r²SCAN isn't shown to be localised in the hybrid. In so small a cell its exchange with itself and the size correction then make its level too deep, so that isn't settled.", "As the Fermi level rises through the gap, the defect's charge goes from +1 to 0, then −1. (+1/0) isn't settled, and came out 0.40 eV above the valence-band top and 1.47 eV below the conduction-band bottom. (0/−1) lies 1.56 eV above the valence-band top and 0.31 eV below the conduction-band bottom.", "Counting from the valence-band top, the study from r²SCAN's energies, in the same gap, has (+1/0) at 0.20 eV; (0/−1) at 1.09 eV.", "At a charge of +1, with two unpaired electrons and 83% of the atoms' spin on one Co, it has 3 O at 1.89 to 1.94 Å, where Zn had 3 O at 1.99 to 2.22 Å and 1 Zn at 2.33 Å (of which 1 Zn is now 2.60 Å away), and lies 0.4 Å off the site. At a charge of 0, with three unpaired electrons and 91% of the atoms' spin on one Co, it has 3 O at 1.93 to 1.98 Å and 1 Zn at 2.43 Å, where Zn had 3 O at 1.99 to 2.22 Å and 1 Zn at 2.33 Å, and lies 0.3 Å off the site. At a charge of −1, with two unpaired electrons and 89% of the atoms' spin on one Co, it has 2 O at 1.98 to 2.03 Å and 1 Zn at 2.49 Å, where Zn had 3 O at 1.99 to 2.22 Å and 1 Zn at 2.33 Å (of which 1 O is now 3.24 Å away), and lies 1.0 Å off the site, and one Zn atom has moved 0.8 Å towards the defect's site."]}, "run_times": {"this_property": ["Our DFT code, r²SCAN single point (14 atoms, 60 k-points): 7 s on 4 vCPUs (AMD EPYC).", "Our DFT code, HSE06 single point with band energies (14 atoms, 90 k-points, bands at 4 k-points): 2.4 min on 16 vCPUs (AMD EPYC).", "Our DFT code, r²SCAN single point with band energies (14 atoms, 96 k-points, bands at 4 k-points): 11 s on 4 vCPUs (AMD EPYC).", "Our DFT code, r²SCAN DFPT Γ-point phonons, permittivity and Born charges with their ground state (14 atoms, 144 k-points, further k-points of its own for the field's response): 2.7 min on 16 vCPUs (AMD EPYC).", "pydefect, finite-size charge corrections, 45 runs: 2 to 3 s each on 4 vCPUs, summing to 1.7 min.", "Its runs, timed or not, include those on the perfect crystal, and the semilocal search for the defect's structures."]}}